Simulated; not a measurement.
{"material": "amorphous SiO₂/largely crystalline HfO₂ with an oxide layer of 50% Sr and 50% Zr", "family": "dipole layers between amorphous silica and largely crystalline hafnia", "design": {"dopant": "Zr", "codopant": "Sr", "share": 50}, "added_cations_1e14_per_cm2": {"Sr": 3.63, "Zr": 3.63}, "method": "Learned potentials made this structure. NEP89 quenched the two films, and PET-MAD relaxed them, and then, with every mass set to 25 u, melted the middle of the stack at 5000 K, held it at 3200 K for 4.5 ps, cooled it to 1400 K in 9 ps and then to 100 K, and relaxed it. r²SCAN at 500 eV (PAW, Γ point, dipole correction) then relaxed it for up to 12 steps, towards 0.12 eV/Å. Atoms tagged 0 stayed where the potentials put them, and those tagged 2 moved as one body. The undoped stacks' and crystalline oxides' values were calculated beforehand in the DFT code, with the same PAW files. A threshold shift is the vacuum step of a blank, which is the same stack with a layer of HfO₂, less this stack's.", "check_against_measurements": "This method missed its check: for six elements, differences between mean shifts were 0.32 V off, where 0.25 was allowed and predicting no change gives 0.44. That supports a large change's direction, and not its size. The other quantities are unchecked. Measured with Sr alone, in other stacks: the most negative of five caps of unknown dose (Kirsch et al., Applied Physics Letters, 2008), whose shifts were 0.25 to 0.6 V in size (Sivasubramani et al., VLSI Symposium 2007). No measured shift was compared for Zr.", "limits": "There is no silicon channel, gate metal or fixed charge, and the layer was put at the interface by hand. The potentials have no explicit long-range electrostatics. PET-MAD's energies favour large dipoles more than r²SCAN's do, so it probably exaggerates differences between layers. The slab's free faces can set its gap. The melt's height is fixed by an assumed volume for each oxide, which the added thickness mostly repeats.", "note": "This is one small glass. Its step scatters from glass to glass by 0.6 to 1.2 V, depending on the layer, so only the mean of many is a prediction. A state's shares are as the DFT code divides it among the atoms, and another division would give other shares.", "zero_of_the_shifts": "The blank only adds HfO₂ to HfO₂, which should shift nothing, yet its vacuum step lies 0.26 ± 0.05 V from that of the stack with no layer, for an unknown cause. So the zero of these shifts is unsure by about that much, and those from the blank were mostly more negative than the measured ones.", "threshold_shift_of_all_cells_V": {"mean": -0.602, "standard_error": 0.078, "cells": 128, "mean_from_the_stack_with_no_layer": -0.338}, "r2SCAN": {"vacuum_step_hafnia_less_silica_eV": -1.674, "slab_gap_eV": 3.594, "highest_filled_state_shares": {"O": 0.95, "Si": 0.02, "Hf": 0.0, "Sr": 0.01, "Zr": 0.01}, "lowest_empty_state_shares": {"O": 0.4, "Si": 0.0, "Hf": 0.59, "Sr": 0.0, "Zr": 0.01}, "threshold_shift_V": 0.724, "largest_force_left_eV_per_angstrom": 0.106, "dopants": {"Sr": {"effective_coordination_number": 5.04, "oxygen_bond_angstrom": 2.514, "share_of_its_oxygens_on_Si": 0.6, "share_of_its_oxygens_on_Hf": 0.4}, "Zr": {"effective_coordination_number": 5.02, "oxygen_bond_angstrom": 2.06, "share_of_its_oxygens_on_Si": 0.45, "share_of_its_oxygens_on_Hf": 0.5}}, "Si_O_Si_bridges": 41, "oxygens_on_one_Si": 14, "O_O_bonds": 0}, "structure_from_the_learned_potentials": {"cell_angstrom": [10.5, 10.5, 29.0], "elements": "O O O O Si O O Si O O O Si O O Si O O Si O O O O O O O O O O Si O Si O Si O O Si O Si O O O O Si O Si O O Si O O Si Si Si O O Si O O O O O Si Si O Si Si O Si Si Si O O O O O O O O O O Hf Hf Hf Hf Hf O Hf O O Hf Hf O O O O O O O O Hf O O O Hf Hf O Hf O O Hf Hf O Hf O O Hf O O O O O O Hf O O Hf Hf Hf O O Hf Hf Hf O Hf O O O O O O O O O O Sr O O O O O O Zr O O O Zr Zr Sr Sr O O Zr Sr", "tags": "01000010101100001000110010110110011101110110101010101000111111100011011021212121222121112212122222112212122111122221211112211211211122221111122111111111111111111111", "positions_angstrom": [[1.927, 1.31, 7.537], [2.187, 9.007, 16.672], [3.949, 4.829, 5.766], [0.362, 1.265, 5.416], [1.901, 1.433, 5.904], [4.692, 8.739, 5.282], [6.156, 6.997, 11.393], [2.369, 4.428, 5.896], [0.971, 1.753, 12.224], [0.579, 6.617, 7.34], [0.626, 6.335, 11.811], [1.089, 2.076, 13.914], [9.398, 4.539, 7.117], [5.057, 4.369, 7.966], [8.849, 8.543, 5.962], [2.846, 0.21, 5.39], [1.038, 8.939, 11.71], [0.757, 1.27, 8.653], [10.086, 7.746, 5.24], [2.122, 8.178, 5.761], [9.554, 10.432, 11.119], [8.6, 5.93, 11.429], [7.41, 8.107, 5.329], [7.438, 3.297, 8.342], [5.232, 2.509, 9.772], [5.612, 6.641, 6.575], [4.771, 7.88, 9.35], [3.745, 8.146, 11.802], [5.364, 5.053, 6.536], [10.147, 3.893, 11.52], [3.501, 4.677, 11.871], [6.166, 9.104, 7.4], [8.04, 3.655, 6.865], [2.926, 5.557, 13.119], [10.464, 5.284, 9.428], [8.508, 8.084, 9.079], [9.86, 1.13, 7.849], [2.42, 8.368, 15.244], [4.61, 3.752, 12.565], [0.763, 2.48, 9.666], [2.357, 2.89, 5.342], [7.635, 9.149, 9.942], [7.222, 6.058, 10.614], [6.804, 4.389, 6.054], [0.927, 2.998, 11.189], [1.598, 4.3, 7.351], [4.991, 0.823, 11.939], [5.981, 8.136, 6.092], [7.609, 9.825, 12.694], [1.528, 5.65, 5.141], [5.624, 1.123, 10.51], [9.491, 1.085, 6.262], [6.049, 3.709, 9.084], [8.904, 10.156, 5.81], [3.611, 9.394, 7.588], [0.962, 7.053, 5.822], [3.649, 2.698, 18.348], [9.984, 8.17, 9.77], [7.696, 6.696, 9.192], [1.082, 10.401, 9.528], [6.499, 4.674, 10.287], [7.941, 10.211, 11.178], [4.644, 7.225, 10.822], [8.875, 8.168, 7.536], [4.966, 9.235, 8.479], [0.256, 5.11, 7.855], [3.921, 5.764, 10.719], [10.086, 5.423, 11.016], [3.306, 9.262, 5.988], [0.168, 9.441, 10.478], [5.061, 10.49, 9.467], [8.444, 2.309, 6.042], [2.599, 6.611, 23.797], [1.147, 3.386, 19.165], [2.594, 1.361, 23.8], [7.688, 0.178, 18.122], [6.096, 9.051, 23.856], [8.103, 8.154, 18.481], [4.344, 1.401, 21.846], [4.212, 5.503, 17.92], [9.597, 5.24, 22.325], [4.347, 2.654, 23.43], [0.848, 7.903, 23.427], [4.992, 6.617, 16.223], [7.845, 7.904, 23.427], [5.391, 2.083, 15.21], [9.724, 4.139, 18.461], [2.494, 0.511, 20.158], [7.846, 1.404, 21.845], [0.847, 2.653, 23.428], [0.637, 1.618, 19.825], [2.597, 9.051, 23.859], [1.007, 5.872, 17.986], [0.848, 4.125, 22.039], [0.843, 1.402, 21.844], [2.597, 3.802, 23.857], [9.595, 6.608, 23.798], [7.844, 6.653, 21.843], [6.107, 5.432, 20.141], [1.077, 6.789, 19.708], [6.095, 6.61, 23.797], [9.597, 3.799, 23.851], [2.833, 8.015, 19.631], [2.599, 10.49, 22.33], [8.467, 7.078, 16.524], [6.096, 1.361, 23.8], [6.096, 5.24, 22.326], [1.447, 7.091, 14.811], [9.474, 2.85, 20.14], [7.707, 6.585, 19.762], [2.366, 9.631, 18.519], [7.846, 9.376, 22.04], [6.097, 10.49, 22.33], [9.597, 9.048, 23.851], [6.097, 3.802, 23.854], [7.848, 1.677, 19.637], [4.344, 6.651, 21.84], [4.362, 10.372, 18.388], [5.068, 7.813, 17.928], [0.313, 3.794, 16.82], [2.742, 4.396, 15.907], [4.346, 4.124, 22.04], [4.346, 7.902, 23.427], [5.389, 4.886, 15.414], [0.144, 1.063, 14.65], [7.847, 2.654, 23.428], [6.198, 9.325, 18.715], [2.507, 4.292, 17.912], [4.347, 9.374, 22.041], [8.356, 2.783, 17.965], [4.453, 1.483, 19.678], [4.456, 6.665, 19.628], [9.598, 10.489, 22.328], [0.85, 9.376, 22.041], [2.597, 5.239, 22.327], [7.846, 4.126, 22.038], [6.134, 7.96, 20.162], [0.435, 8.551, 18.969], [6.088, 2.609, 19.52], [9.648, 5.743, 20.112], [8.143, 5.574, 17.967], [9.597, 1.357, 23.8], [0.846, 6.65, 21.843], [9.424, 8.856, 16.263], [9.517, 0.247, 20.111], [5.698, 10.47, 14.046], [2.69, 5.481, 20.128], [0.767, 0.489, 18.119], [0.692, 3.651, 13.975], [3.95, 7.836, 15.094], [7.235, 1.066, 10.642], [2.705, 1.953, 14.115], [4.175, 3.412, 14.516], [6.141, 0.183, 20.239], [6.734, 7.473, 15.79], [9.448, 5.937, 15.335], [9.575, 9.769, 18.037], [2.053, 7.346, 12.717], [9.914, 9.589, 13.85], [2.784, 0.142, 11.92], [2.179, 9.253, 13.914], [2.34, 3.768, 11.193], [0.742, 5.02, 15.33], [6.184, 3.425, 17.189]]}, "structure_after_r2SCAN": {"cell_angstrom": [10.5, 10.5, 29.0], "elements": "O O O O Si O O Si O O O Si O O Si O O Si O O O O O O O O O O Si O Si O Si O O Si O Si O O O O Si O Si O O Si O O Si Si Si O O Si O O O O O Si Si O Si Si O Si Si Si O O O O O O O O O O Hf Hf Hf Hf Hf O Hf O O Hf Hf O O O O O O O O Hf O O O Hf Hf O Hf O O Hf Hf O Hf O O Hf O O O O O O Hf O O Hf Hf Hf O O Hf Hf Hf O Hf O O O O O O O O O O Sr O O O O O O Zr O O O Zr Zr Sr Sr O O Zr Sr", "tags": "01000010101100001000110010110110011101110110101010101000111111100011011021212121222121112212122222112212122111122221211112211211211122221111122111111111111111111111", "positions_angstrom": [[1.927, 1.31, 7.537], [2.878, 9.276, 16.522], [3.949, 4.829, 5.766], [0.362, 1.265, 5.416], [1.901, 1.433, 5.904], [4.692, 8.739, 5.282], [6.219, 6.949, 11.374], [2.369, 4.428, 5.896], [1.296, 1.665, 12.318], [0.579, 6.617, 7.34], [0.728, 6.337, 11.78], [1.634, 2.062, 14.0], [9.398, 4.539, 7.117], [5.057, 4.369, 7.966], [8.849, 8.543, 5.962], [2.846, 0.21, 5.39], [1.04, 8.987, 11.742], [0.757, 1.27, 8.653], [10.086, 7.746, 5.24], [2.122, 8.178, 5.761], [9.58, 10.468, 11.075], [8.68, 5.804, 11.442], [7.41, 8.107, 5.329], [7.438, 3.297, 8.342], [5.223, 2.496, 9.694], [5.612, 6.641, 6.575], [4.837, 7.844, 9.295], [3.76, 8.068, 11.664], [5.364, 5.053, 6.536], [10.342, 3.842, 11.624], [3.621, 4.667, 11.84], [6.166, 9.104, 7.4], [8.04, 3.655, 6.865], [3.017, 5.602, 13.041], [10.5, 5.207, 9.442], [8.531, 8.067, 9.088], [9.86, 1.13, 7.849], [3.035, 8.581, 15.096], [4.809, 3.858, 12.544], [0.826, 2.385, 9.766], [2.357, 2.89, 5.342], [7.656, 9.133, 9.954], [7.307, 5.992, 10.632], [6.804, 4.389, 6.054], [1.107, 2.92, 11.282], [1.598, 4.3, 7.351], [5.033, 0.927, 11.9], [5.981, 8.136, 6.092], [7.635, 9.967, 12.683], [1.528, 5.65, 5.141], [5.666, 1.156, 10.468], [9.491, 1.085, 6.262], [6.056, 3.716, 9.073], [8.904, 10.156, 5.81], [3.611, 9.394, 7.588], [0.962, 7.053, 5.822], [4.421, 2.996, 18.316], [10.001, 8.153, 9.785], [7.767, 6.656, 9.217], [1.09, 10.348, 9.472], [6.548, 4.629, 10.296], [7.959, 10.245, 11.149], [4.722, 7.148, 10.746], [8.875, 8.168, 7.536], [4.966, 9.235, 8.479], [0.256, 5.11, 7.855], [4.022, 5.69, 10.626], [10.198, 5.353, 11.051], [3.306, 9.262, 5.988], [0.178, 9.435, 10.472], [5.021, 10.458, 9.516], [8.444, 2.309, 6.042], [3.332, 6.878, 23.68], [1.805, 3.55, 18.853], [3.327, 1.629, 23.682], [8.415, 0.434, 17.985], [6.829, 9.318, 23.738], [8.821, 8.418, 18.356], [5.076, 1.668, 21.728], [4.98, 5.798, 17.786], [10.33, 5.507, 22.208], [5.08, 2.922, 23.312], [1.581, 8.17, 23.31], [5.663, 6.935, 16.04], [8.578, 8.171, 23.31], [5.879, 2.325, 15.224], [10.365, 4.378, 18.358], [3.22, 0.751, 20.042], [8.579, 1.671, 21.727], [1.58, 2.92, 23.311], [1.346, 1.836, 19.697], [3.33, 9.319, 23.742], [1.666, 6.026, 17.904], [1.581, 4.392, 21.922], [1.576, 1.67, 21.726], [3.33, 4.07, 23.74], [10.328, 6.875, 23.68], [8.577, 6.92, 21.725], [6.838, 5.709, 20.021], [1.769, 7.039, 19.574], [6.828, 6.877, 23.68], [10.33, 4.066, 23.733], [3.542, 8.248, 19.477], [3.332, 10.757, 22.213], [9.202, 7.283, 16.355], [6.829, 1.628, 23.682], [6.829, 5.507, 22.209], [2.196, 7.192, 14.87], [10.205, 3.067, 20.032], [8.434, 6.861, 19.635], [3.093, 9.879, 18.367], [8.579, 9.644, 21.922], [6.83, 10.757, 22.212], [10.33, 9.315, 23.733], [6.83, 4.069, 23.737], [8.549, 1.919, 19.532], [5.077, 6.918, 21.723], [5.084, 10.632, 18.255], [5.794, 8.104, 17.769], [0.482, 4.077, 16.546], [3.213, 4.452, 15.961], [5.079, 4.392, 21.923], [5.079, 8.169, 23.31], [5.785, 5.15, 15.27], [0.648, 1.158, 14.828], [8.58, 2.922, 23.311], [6.939, 9.589, 18.576], [3.296, 4.591, 17.949], [5.08, 9.642, 21.923], [8.926, 3.072, 17.924], [5.183, 1.706, 19.586], [5.201, 6.96, 19.493], [10.331, 10.757, 22.21], [1.583, 9.643, 21.924], [3.33, 5.506, 22.21], [8.579, 4.393, 21.921], [6.845, 8.229, 20.03], [1.148, 8.768, 18.802], [6.788, 2.856, 19.491], [10.361, 6.006, 20.014], [8.852, 5.853, 17.841], [10.33, 1.625, 23.683], [1.578, 6.918, 21.726], [10.077, 9.092, 16.115], [10.247, 0.481, 19.987], [5.65, 10.695, 14.053], [3.42, 5.719, 19.985], [1.497, 0.71, 18.002], [1.29, 3.649, 13.914], [4.644, 8.252, 14.955], [7.274, 1.079, 10.527], [3.24, 1.933, 14.207], [4.601, 3.566, 14.531], [6.871, 0.418, 20.119], [7.458, 7.587, 15.618], [10.172, 6.326, 15.014], [10.292, 10.015, 17.864], [2.132, 7.405, 12.712], [10.064, 10.009, 13.742], [2.96, -0.002, 11.497], [2.578, 9.356, 13.755], [2.511, 3.693, 11.169], [1.323, 5.128, 15.186], [6.784, 3.732, 17.116]]}, "run_times": ["melt and quench of 2 cells with the learned potential PET-MAD, 64 runs (164 atoms): 3,184 to 4,962 s each on 4 vCPUs (AMD EPYC, Intel Xeon).", "r²SCAN relaxation, 128 runs (164 atoms): 120 to 1,260 s each on 16 vCPUs (AMD EPYC, Intel Xeon).", "HSE06 single point, 4 runs (164 atoms): 461 to 1,024 s each on 16 vCPUs (AMD EPYC, Intel Xeon)."]}